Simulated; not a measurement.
{"formula": "Co9Se8", "space_group": "Fm-3m", "property": "surface energy and work function", "of": {"face": "(1 1 1)", "terminations": ["Co, with Co at 0.82 Å and 4 Se at 1.44 Å beneath it as cut", "Co, with 4 Se at 0.62 Å beneath it as cut"]}, "method": {"name": "r²SCAN on a slab", "program": "dft", "known_error": "In our r²SCAN tests on four faces of Fe and Ni, work functions were 0.25 to 1.0 eV too low, and Fe's mean surface energy matched measurement; other magnets' are untested."}, "notes": ["The slab was started in the crystal's magnetic order, and no other was tried at the face.", "The surface stress is rough: in our test on one face of a metal, it went from 0.8 to 1.9 N/m with the mesh and the thickness.", "The moments are sizes, for each element's outermost atoms, however deep those lie. Each is within a sphere whose radius is about 0.4 of its atom's shortest bond, so a change in that bond at the face changes the value by that alone.", "The cut breaks 10.6 Co–Se (2.31 to 2.47 Å) bonds per nm², for the two new faces together.", "The slab's two sides differ, so its energy and stress are their means, and any pair of numbers is in the order of the terminations.", "The slab is bare and stoichiometric. A learned potential (PET-OMat) chose its cut and starting positions, from which r²SCAN relaxed it, with its middle held. A reconstruction may have been missed, and no other thickness was tried.", "The remaining notes are on the crystal's structure and ground state.", "r²SCAN can give a metal moments that are too large, or that the real one lacks, and can choose the wrong order.", "r²SCAN puts the magnetic metals Cr, Fe and Co too low in energy beside many of their compounds, so this crystal's energy above the hull may be too high."], "caution": "Some of these results are doubtful; see the notes after them.", "structure": {"cell": {"a": 10.42}, "sites": [["Co", "4a", 0, 0, 0], ["Co", "32f", 0.378, 0.378, 0.378], ["Se", "8c", 0.25, 0.25, 0.25], ["Se", "24e", 0.2358, 0, 0]], "relaxed_in": "r²SCAN", "starting_structure": "a calculated one from the Materials Project", "slab": {"atoms": 34, "thickness_A": 12.0, "surface_cell": {"a": 7.36, "b": 7.36, "gamma": 119.6}}}, "values": {"mean_surface_energy_J_per_m2": 0.68, "work_function_eV": [3.81, 4.69], "mean_tensile_surface_stress_averaged_over_directions_N_per_m": -1.3, "outer_atoms_move_out_from_slab_middle_A": [{"Co": -0.3}, {"Co": -0.19}], "moment_within_spheres_of_topmost_atoms_μB": [{"Co": 1.77}, {"Co": 1.82}], "their_moment_within_spheres_in_the_crystal_μB": [{"Co": 1.1}, {"Co": 1.2}]}, "ground_state": {"method": "r²SCAN", "program": "dft", "energy_above_hull_meV_per_atom": 88, "magnetic_order": "ferrimagnetic", "kind_of_order_is_decided_in_this_method": false}, "notes_on_the_results": {"notes": ["Another cut of this face, which the learned potential puts about as low or lower, wasn't calculated to the end or failed a check.", "The remaining notes are on the crystal's structure and ground state.", "The magnetic order is undecided, since the lowest states are too close to rank with confidence.", "In its magnetic order, a distortion strains the crystal by up to 0.5% and shifts atoms by up to 0.02 Å, which is averaged out in the structure that is given."]}, "run_times": {"this_property": ["The learned potential PET-OMat, first guess at the structure, which DFT may not use (17 atoms): 14 s on 4 vCPUs (AMD EPYC).", "The learned potential PET-OMat, screening and relaxations of candidate slabs, 3 runs (at most 96 atoms): from 63 s (1 face) to 4.6 min (7 faces) on 16 vCPUs (AMD EPYC), summing to 8.5 min.", "r²SCAN relaxation in a fixed cell, 4 runs (spin-polarised, cell with vacuum): from 3.6 min (34 atoms, 25 k-points, 10 steps) to 28 min (68 atoms, 15 k-points, 21 steps) on 16 vCPUs, summing to 53 min.", "r²SCAN single point, 8 runs (spin-polarised): from 83 s (17 atoms, 832 k-points) to 14 min (68 atoms, 40 k-points, cell with vacuum) on 16 vCPUs, summing to 37 min.", "Together these used 26 vCPU-hours.", "These runs were for 4 cuts of its faces together."]}}